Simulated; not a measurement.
{"formula": "AcRuSiH", "space_group": "P4/nmm", "property": "plasma frequency and Fermi velocity", "method": {"name": "r²SCAN", "program": "The DFT code and BoltzTraP2 26.3.1", "known_error": "In our tests on 28 metals, its plasma frequencies missed the measured ones by 13% in the median and were mostly too high, most of all in the magnets Fe and FeSn, at 1.7 and 2.6 times the measured."}, "notes": ["BoltzTraP2 interpolated the bands from 140 irreducible k-points. The sums over the Fermi surface are at 300 K, without spin–orbit coupling. The plasma frequency is Drude's, unscreened. All electrons are taken to have one mean free path λ, which isn't calculated. Correlations that make electrons heavier are left out."], "structure": {"origin_choice": 2, "cell": {"a": 4.266, "c": 8.123}, "sites": [["Ac", "2c", 0.25, 0.25, 0.3209], ["Ru", "2a", 0.75, 0.25, 0], ["Si", "2c", 0.25, 0.25, 0.8705], ["H", "2b", 0.75, 0.25, 0.5]], "relaxed_in": "r²SCAN", "starting_structure": "a calculated one from the Alexandria database"}, "values": {"plasma_frequency_eV": 2.5, "rms_fermi_velocity_1e5_m_per_s": 4.14, "resistivity_times_mean_free_path_1e-16_ohm_m2": 34.4, "lowest_plasma_frequency_eV": 2.32, "highest_plasma_frequency_eV": 2.84, "resistivity_times_mean_free_path_along_best_axis_1e-16_ohm_m2": 28.4, "resistivity_times_mean_free_path_along_worst_axis_1e-16_ohm_m2": 38.4}, "ground_state": {"method": "r²SCAN", "program": "dft", "energy_above_hull_meV_per_atom": 0, "magnetic_order": "none"}, "notes_on_the_results": {"notes": ["The plasma frequency is 2.32 eV in the ab plane and 2.84 along c, with a root mean square of 2.50. On their own k-mesh, these sums have 0.26 states per eV and atom at the Fermi level.", "The resistivity times λ is 38.4 × 10⁻¹⁶ Ω m² in the ab plane and 28.4 along c, with a harmonic mean of 34.4."]}, "run_times": {"this_property": ["r²SCAN single point with band energies, 2 runs (8 atoms, 294 k-points): 19 s (bands at 60 k-points) and 27 s (bands at 140 k-points) on 4 vCPUs (Intel Xeon).", "r²SCAN single point with band energies (8 atoms, 294 k-points, bands at 320 k-points): 16 s on 16 vCPUs (Intel Xeon).", "BoltzTraP2, band interpolation and Boltzmann transport, 2 runs (8 atoms, 5 bands): 4 s (60 irreducible k-points) and 4 s (140 irreducible k-points) on 4 vCPUs (AMD EPYC).", "Together these used 7.9 vCPU-minutes."]}}